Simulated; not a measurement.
{"formula": "ZrFeAs", "space_group": "I4/mmm", "property": "plasma frequency and Fermi velocity", "method": {"name": "r²SCAN", "program": "The DFT code and BoltzTraP2 26.3.1", "known_error": "In our tests on 28 metals, its plasma frequencies missed the measured ones by 13% in the median and were mostly too high, most of all in the magnets Fe and FeSn, at 1.7 and 2.6 times the measured."}, "notes": ["BoltzTraP2 interpolated the bands from 210 irreducible k-points. The sums over the Fermi surface are at 300 K, without spin–orbit coupling. The plasma frequency is Drude's, unscreened. All electrons are taken to have one mean free path λ, which isn't calculated. Correlations that make electrons heavier are left out.", "These are the figures of the magnetic order that is given, and can change much with that order.", "The remaining notes are on the crystal's structure and ground state.", "r²SCAN puts the magnetic metals Cr, Fe and Co too low in energy beside many of their compounds, so one that has been made can seem unstable, most of all where that element is among its competing phases.", "In square sheets of Fe in tetrahedra, r²SCAN gives moments that are too large, and often a gap. Real crystals with such sheets are mostly metals, with smaller moments or, as in FeSe and LiFeAs, no magnetic order.", "r²SCAN can give a metal moments that are too large, or that the real one lacks, and can choose the wrong order."], "caution": "The crystal's structure or ground state is in some doubt; see the notes after the results.", "structure": {"cell": {"a": 3.782, "c": 13.623}, "sites": [["Zr", "4e", 0, 0, 0.1678], ["Fe", "4c", 0, 0.5, 0], ["As", "4e", 0, 0, 0.3715]], "relaxed_in": "r²SCAN", "starting_structure": "a calculated one from the Alexandria database"}, "values": {"plasma_frequency_eV": 3.36, "rms_fermi_velocity_1e5_m_per_s": 4.32, "resistivity_times_mean_free_path_1e-16_ohm_m2": 19.8, "lowest_plasma_frequency_eV": 3.1, "highest_plasma_frequency_eV": 3.48, "resistivity_times_mean_free_path_along_best_axis_1e-16_ohm_m2": 18.9, "resistivity_times_mean_free_path_along_worst_axis_1e-16_ohm_m2": 21.9, "spin_polarisation_of_current_percent": 10}, "ground_state": {"method": "r²SCAN", "program": "dft", "energy_above_hull_meV_per_atom": 75, "magnetic_order": "ferromagnetic", "kind_of_order_is_decided_in_this_method": false}, "notes_on_the_results": {"notes": ["The plasma frequency is 3.48 eV in the ab plane and 3.10 along c, with a root mean square of 3.36.", "The resistivity times λ is 18.9 × 10⁻¹⁶ Ω m² in the ab plane and 21.9 along c, with a harmonic mean of 19.8.", "The mean plasma frequency is 2.49 eV for the majority spin and 2.26 eV for the minority spin, which add in squares. In these sums the two spins have 0.18 and 0.20 states per eV and atom, with root-mean-square velocities of 4.64 and 4.00 × 10⁵ m/s. With one relaxation time, the current's spin polarisation is 10%, in favour of the majority spin.", "The remaining notes are on the crystal's structure and ground state.", "The magnetic order is undecided, since the lowest states are too close to rank with confidence."]}, "run_times": {"this_property": ["r²SCAN single point with band energies, 3 runs (6 atoms, 972 k-points, spin-polarised): from 11 s (bands at 87 k-points) to 21 s (bands at 320 k-points) on 16 vCPUs (Intel Xeon), summing to 45 s.", "BoltzTraP2, band interpolation and Boltzmann transport, 2 runs (6 atoms, 9 bands): 7 s (87 irreducible k-points) and 8 s (210 irreducible k-points) on 4 vCPUs (AMD EPYC).", "Together these used 13 vCPU-minutes."]}}